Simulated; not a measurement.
{"defect": "interstitial O", "place": "0.9 Å into the Si₀.₅Ge₀.₅ from interface 2, strained Si₀.₅Ge₀.₅(001) under SiO₂", "stack": "SiO₂ on strained Si₀.₅Ge₀.₅(001)", "series": ["interstitial O in a stack of SiO₂ on strained Si₀.₅Ge₀.₅(001), by its depth at interface 2, strained Si₀.₅Ge₀.₅(001) under SiO₂"], "model": "The clean cell has 208 atoms and is 10.9 × 10.9 Å in the plane. It repeats 18 Å of Si₀.₅Ge₀.₅ and 12 Å of amorphous SiO₂, with no vacuum. In the plane the Si₀.₅Ge₀.₅ has r²SCAN's lattice constant of Si (a = 5.444 Å). The alloy is ordered, but its atoms that bond to the film's anions are all Si, and so are those that bear H. Its band edges are those of a 16-atom cell, which in r²SCAN lay within 0.06 eV (about 10% of the gap) of the mean of six random 64-atom ones. The film is one small, fully bonded network of about 2.2 g/cm³, which stands in for the glass. The channel's atoms with one, two and three bonds to O number 2, 5 and 2 at interface 1, and 2, 5 and 0 at interface 2. The cell has the bonds of a model of SiO₂ on Si(001). That is one of 48 networks that were annealed by switching bonds under a model of springs, with six H atoms on chosen sorts of site. The learned potential PET-MAD relaxed the lowest, and r²SCAN chose among eight for a low energy, a clean gap, a small field in the channel and a usual density. The cell was aged until 47 anneals and pushes with PET-MAD proposed nothing that r²SCAN put 0.01 eV lower. r²SCAN then relaxed its atoms and its period. A real interface has many local structures, and this is only one. The disorder of so small a cell leaves a built-in field of about 0.5 V/nm in the film, in HSE06, which shifts its levels with depth.", "method": "Plane-wave PAW DFT in our DFT code, with waves that fade out about a cutoff of 510 eV and end at 561, the one k-point (¼, ¼, ¼) and 0.01 eV of Gaussian smearing. The meta-GGA r²SCAN and the screened hybrid HSE06 each relaxed all the atoms, at a fixed lattice. The learned potential PET-MAD, which knows no charge, relaxed 76 starts near this site and proposed 22 forms. Rough neutral single points, and then the relaxed states' orbitals, suggested which charges could be stable with the Fermi level between about -1.6 and 2.5 eV on HSE06's scale below. No charge past ±4 was tried, nor past ±2 in a cell that differs from the clean one only by an O atom or an added H. r²SCAN relaxed the likeliest forms, and some that were built by rule, with the charge +1, 0, −1 or −2. In each charge that it held, it also relaxed any new form among the lowest two that another learned potential found from those forms and 32 or more distortions. That search had two rounds, whose starts and forms are counted together, repeats included. The second had more and other distortions, and handed up to twice as many forms to r²SCAN. HSE06 relaxed the lowest of them and further starts, with the charge +1, 0, −1 or −2. Each charge's lowest state was then solved again, in every functional, with a free spin and a search for lower electronic states. A charge counts only if it stays at the defect. Its periodic images are removed by this study's own solution of Komsa and Pasquarello's model, with a Gaussian charge and a fitted dipole between layers of calculated permittivity, lined up at the far atoms. As a check, HSE06 relaxed each state again in a cell of twice the area, without that search. A layer's band edges are calculated apart, in the same functional on a k-mesh, and lined up by the potential at its inner atoms. They are the bulk material's, and lack a thin layer's confinement, though a monolayer's are those of the lone sheet. A crystal's have r²SCAN's shift from spin–orbit coupling, which nothing else has, and a glass's lie in the tails of its bands. No energy has vibrations or temperature.", "known_errors": "Against 10 measured levels of dangling bonds at Si and SiC under SiO₂, HSE06 was 0.58 eV off on average (28% of the gap). That failed our check, as it did no better between like cases than predicting no change. On Si its +1/0 levels were on average 0.31 eV too low (28%), and its 0/−1 levels 0.13 eV too high (12%). On SiC those of a C adatom over a second-layer C, which may not be the measured centre, were 2.01 eV too high (62%). Against 46 measured levels of main-group defects in bulk crystals, placed in the middle of such stacks' channels, HSE06 gave a value for 43, and was 0.13 eV off on average (7% of the gap). That missed our marks, but beat predicting no change between like cases. Against 24 measured levels of transition metals placed likewise, HSE06 was 0.18 eV off on average (13% of the gap). That passed our check. Against 9 measured levels in insulators, which are less surely assigned, HSE06 gave a value for 7, and was 0.54 eV off on average (8% of the insulator's calculated gap), mostly too low. That missed our marks, but beat predicting no change between like cases. Against 36 measured valence offsets at insulators, HSE06 was 0.73 eV off on average (36% of their size), mostly too low. That missed our marks, but beat predicting no change between like cases. HSE06's isotropic hyperfine couplings were a median of 22% from 9 measured ones. That missed our marks, but beat predicting no change between like cases. This stack's HSE06 barrier for electrons from Si₀.₅Ge₀.₅ into amorphous SiO₂, as a mean over its interfaces, is 0.70 eV (23%) under one laboratory's measurement. A 4×4 k-mesh moved r²SCAN's formation energies of seven defects by up to 0.03 eV (about 1%) in a stack on Si that is 12 Å wide, and a Si vacancy's by 0.18 eV (about 5%) in one of 11 Å. The search for forms had one round unless the method says two, and it can miss a lower one, above all in a glass. After one round, a harder search put some charge over 0.1 eV lower in r²SCAN in 18 of 70 random defects, by 0.55 eV on average (19% of those formation energies) and up to 1.3. After two, a third round did so in 8 of 50 others, by 0.47 eV on average (23% of those formation energies) and up to 1.0. A state with fewer than two unpaired electrons had our DFT code's light search for lower electronic states, and its standard one lowered none of 180 such states. In 139 defects, VASP's r²SCAN levels on the same structures differed by 0.02 eV on average (0.8% of the first layer's HSE06 gap).", "notes": ["In HSE06's charge 0 the added atom has displaced one of the stack's own, which leaves O154 as the interstitial. ", "The defect may have further levels in its own layer's wider gap, since a charge whose orbital lies in the bands of Si₀.₅Ge₀.₅ can't be kept on it here.", "In charge −2 it lies 3.4 Å into the amorphous SiO₂ from interface 2, strained Si₀.₅Ge₀.₅(001) under SiO₂.", "At a level outside the gap of Si₀.₅Ge₀.₅, one of the two charges would in time give its carrier to those bands. It stays at the defect here, since this thin cell's gap is wider or its own atoms hold it."], "conventions": "Edges, levels and orbitals count from each functional's own valence edge of Si₀.₅Ge₀.₅, where that layer comes nearest to the defect. A formation energy has the Fermi level there, and exchanges atoms with O₂ molecules. Atoms keep their numbers in the clean stack. The near atoms' places count from the defect's centre, with z across the layers. Each is at its periodic image nearest that, so a bond may cross the cell's edge. An IAO charge is an atom's charge in our DFT code's intrinsic atomic orbitals. A distortion includes any shift of whole layers against each other, which so small a cell can exaggerate.", "band_edges_eV": {"HSE06": {"Si₀.₅Ge₀.₅": {"valence": 0.0, "conduction": 0.74}, "amorphous SiO₂": {"valence": -4.54, "conduction": 2.93}}, "HISS": {"Si₀.₅Ge₀.₅": {"valence": 0.0, "conduction": 0.98}, "amorphous SiO₂": {"valence": -5.07, "conduction": 3.47}}, "TASK": {"Si₀.₅Ge₀.₅": {"valence": 0.0, "conduction": 0.72}, "amorphous SiO₂": {"valence": -4.3, "conduction": 4.2}}, "r²SCAN": {"Si₀.₅Ge₀.₅": {"valence": 0.0, "conduction": 0.42}, "amorphous SiO₂": {"valence": -3.91, "conduction": 2.45}}, "G₀W₀ from HSE06, in the bulk crystal, on HSE06's scale, with no like correction to the defect's levels": {"known_error": "G₀W₀'s edges aren't shown to be better than the hybrids'. It has no vertex terms or vibrations, its gap of Si is 1.41 eV, or 26% over the 1.12 measured at room temperature, and a start from r²SCAN made seven crystals' gaps 6 to 15% narrower.", "Si₀.₅Ge₀.₅": {"valence": -0.55, "conduction": 0.43}}}, "lowest held charges as the Fermi level rises through the gap of Si₀.₅Ge₀.₅": {"HSE06": ["0"], "HISS": ["0"], "TASK": ["0"], "r²SCAN": ["0"]}, "charge_transition_levels": [{"charges": "0/−2", "eV": {"HSE06": 2.3, "HISS": 2.65, "TASK": 2.19, "r²SCAN": 2.0}, "against Si₀.₅Ge₀.₅": {"over the conduction edge": ["HSE06", "HISS", "TASK", "r²SCAN"]}, "in_HSE06": {"both_charges_can_be_the_lowest": true, "mass_weighted_distortion_angstrom_root_u": 20.4, "note": "The two charges differ in their bonds, so the distortion and any relaxation energy include that rebonding, which may have a barrier.", "from the edges of Si₀.₅Ge₀.₅, eV": {"over_valence": 2.3, "under_conduction": -1.56}, "from the edges of amorphous SiO₂, eV": {"over_valence": 6.84, "under_conduction": 0.63}, "eV in a cell of twice the area": 2.29}}], "charge_states": [{"charge": "0", "formation_energy_eV": {"HSE06": -3.68, "HISS": -3.98, "r²SCAN": -3.88}, "in_HSE06": {"net_spin_moment_mu_B": 0, "atoms": [{"atom": "O209", "bonds_angstrom": {"Si136": 1.623, "Si129": 1.624}, "bond_angles_degrees": [153.8], "iao_charge": -0.92}, {"atom": "Si1", "bonds_angstrom": {"H111": 1.461, "O154": 1.612, "O189": 1.624, "Ge9": 2.344}, "bond_angles_degrees": [105.5, 107.4, 107.5, 109.6, 111.6, 115.2], "iao_charge": 1.18, "iao_charge_in_the_clean_stack": 0.71}, {"atom": "Si10", "bonds_angstrom": {"O154": 1.643, "Si4": 2.344, "Si19": 2.362, "Ge18": 2.375}, "bond_angles_degrees": [98.4, 101.6, 105.6, 109.4, 121.3, 121.4], "iao_charge": 0.49, "iao_charge_in_the_clean_stack": -0.12}, {"atom": "Si129", "bonds_angstrom": {"O189": 1.614, "O199": 1.616, "O185": 1.623, "O209": 1.624}, "bond_angles_degrees": [102.1, 107.1, 109.0, 111.5, 112.5, 114.2], "iao_charge": 1.83, "iao_charge_in_the_clean_stack": 1.83}, {"atom": "O154", "bonds_angstrom": {"Si1": 1.612, "Si10": 1.643}, "bond_angles_degrees": [138.3], "iao_charge": -0.89, "iao_charge_in_the_clean_stack": -0.92}, {"atom": "Si136", "bonds_angstrom": {"O150": 1.605, "O209": 1.623, "O165": 1.627, "O162": 1.63}, "bond_angles_degrees": [104.4, 106.0, 107.4, 108.6, 114.1, 116.6], "iao_charge": 1.86, "iao_charge_in_the_clean_stack": 1.86}, {"atom": "O189", "bonds_angstrom": {"Si129": 1.614, "Si1": 1.624}, "bond_angles_degrees": [143.4], "iao_charge": -0.93, "iao_charge_in_the_clean_stack": -0.92}], "new_bonds_angstrom": {"Si1–O189": 1.62, "Si10–O154": 1.64, "Si129–O209": 1.62, "Si136–O209": 1.62}, "broken_bonds_angstrom": {"Si1–Si10": 3.04, "Si129–O154": 4.03, "Si136–O189": 4.02}, "largest_move_of_a_host_atom_angstrom": {"within 5 Å": 2.5, "beyond": 0.23}, "included_correction_for_periodic_images_eV": 0.0, "near_atoms_angstrom": {"O209": [0.0, 0.0, 0.0], "Si136": [-0.13, 1.1, -1.18], "Si129": [0.69, -1.27, 0.74], "O150": [-0.96, 0.35, -2.34], "O189": [1.45, -0.71, 2.04], "O162": [1.38, 1.53, -1.62], "O199": [1.7, -2.08, -0.23], "O185": [-0.37, -2.32, 1.39], "O165": [-0.89, 2.49, -0.81], "H111": [2.48, 1.5, 1.52], "O184": [-1.33, 1.7, 2.53], "O155": [-2.98, -0.22, 1.69], "Si1": [2.28, 0.57, 2.62], "Si142": [2.65, 2.42, -1.18], "O170": [-3.34, -1.82, -0.37], "Si5": [-2.42, 0.56, 3.01], "O156": [0.59, 3.42, 1.89], "O154": [3.68, -0.04, 3.15], "Ge9": [1.27, 1.68, 4.42], "Si10": [4.21, -1.08, 4.31], "Si4": [5.23, -2.66, 2.91], "Si19": [2.7, -2.3, 5.65], "Ge18": [5.5, 0.37, 5.69]}}, "change of HSE06's formation energy in a cell of twice the area, eV": 0.13, "higher_forms_without_the_electronic_search": {"r²SCAN": [{"eV_higher": 1.22, "net_spin_moment_mu_B": 0, "new_bonds_angstrom": {"Si1–O189": 1.62, "Si7–O185": 1.65, "Si8–Si129": 2.41, "Si10–O154": 1.64, "Si129–O209": 1.65, "Si136–O209": 1.63}, "broken_bonds_angstrom": {"Si1–Si10": 3.06, "Si7–Si8": 3.18, "Si129–O154": 4.15, "Si129–O185": 3.45, "Si136–O189": 3.85}}, {"eV_higher": 5.34, "net_spin_moment_mu_B": 0, "new_bonds_angstrom": {"Si129–O209": 1.65, "O189–O209": 1.48}, "broken_bonds_angstrom": {"Si129–O189": 2.6}}, {"eV_higher": 5.41, "net_spin_moment_mu_B": 0, "new_bonds_angstrom": {"Si129–O209": 1.66, "O189–O209": 1.47}, "broken_bonds_angstrom": {"Si129–O189": 2.42}}, {"eV_higher": 5.63, "net_spin_moment_mu_B": 0, "new_bonds_angstrom": {"Si136–O209": 1.65, "O189–O209": 1.46}, "broken_bonds_angstrom": {"Si136–O189": 2.59}}]}}, {"charge": "−2", "formation_energy_eV": {"HSE06": 0.92, "HISS": 1.33, "r²SCAN": 0.11}, "in_HSE06": {"net_spin_moment_mu_B": 0, "atoms": [{"atom": "O209", "bonds_angstrom": {"Si120": 1.601, "Si141": 1.786}, "bond_angles_degrees": [136.9], "iao_charge": -0.94}, {"atom": "Si120", "bonds_angstrom": {"O209": 1.601, "O202": 1.626, "O155": 1.627, "O170": 1.633}, "bond_angles_degrees": [104.6, 106.2, 106.3, 111.6, 112.0, 116.2], "iao_charge": 1.82, "iao_charge_in_the_clean_stack": 1.83}, {"atom": "O161", "bonds_angstrom": {"Si4": 1.536}, "iao_charge": -0.97, "iao_charge_in_the_clean_stack": -0.91}], "new_bonds_angstrom": {"Si120–O209": 1.6, "Si141–O209": 1.79}, "broken_bonds_angstrom": {"Si120–O161": 2.91}, "largest_move_of_a_host_atom_angstrom": {"within 5 Å": 1.25, "beyond": 0.15}, "localised_orbitals": [{"eV": -2.7, "spin": "both", "filling": 1.0, "share_on_the_near_atoms": 0.89, "largest_shares": {"O209": 0.31, "O163": 0.23, "O149": 0.18}}], "included_correction_for_periodic_images_eV": 0.37, "near_atoms_angstrom": {"O189": [0.14, -0.02, -0.01], "Si136": [-0.03, 1.06, -1.24], "Si129": [0.82, -1.26, 0.76], "O162": [1.5, 1.55, -1.56], "O150": [-0.51, 0.39, -2.62], "O209": [-2.39, 0.31, -1.21], "O185": [-0.27, -2.3, 1.4], "O165": [-0.76, 2.47, -0.82], "O199": [1.8, -2.11, -0.2], "O155": [-2.75, -0.05, 1.42], "O184": [-1.26, 1.75, 2.54], "Si120": [-3.32, -0.33, -0.08], "Si141": [-2.12, 0.1, -2.96], "Si5": [-2.37, 0.57, 2.84], "Si142": [2.74, 2.44, -1.13], "O170": [-3.35, -1.92, -0.43], "O156": [0.72, 3.36, 1.86], "Si1": [2.57, 0.22, 2.96], "H111": [3.24, 1.13, 2.04], "O202": [-4.75, 0.45, -0.18], "O161": [-5.3, -1.65, 1.6], "Si4": [5.09, -2.51, 2.77]}}, "change of HSE06's formation energy in a cell of twice the area, eV": 0.12, "higher_forms_without_the_electronic_search": {"r²SCAN": [{"eV_higher": 0.51, "net_spin_moment_mu_B": 0, "new_bonds_angstrom": {"Si136–O209": 1.71, "Si141–O209": 1.7}}]}}], "to_add_to_HSE06's_formation_energies_eV": {"with O from amorphous SiO₂ that is in equilibrium with the element Si": 4.29}, "charges_tried_and_not_held": {"HSE06": {"+1": "a hole lay in the stack's own filled states, wholly or in part", "−1": "a hole lay in the stack's own filled states, wholly or in part"}, "r²SCAN": {"+1": "a hole lay in the stack's own filled states, wholly or in part", "−1": "a hole lay in the stack's own filled states, wholly or in part"}}, "agreement_of_the_functionals": {"formation_energies_of_one_sign": "2 of 2"}, "run_times": ["r²SCAN relaxation in our DFT code (208 atoms): 57 s on 16 vCPUs (AMD EPYC).", "search of the defect's forms with the learned potential PET-MAD, 2 runs (209 atoms): 446 to 480 s each on 16 vCPUs (AMD EPYC).", "r²SCAN single point with a search for lower states in our DFT code (208 atoms): 113 s on 16 vCPUs (AMD EPYC).", "r²SCAN rough single points on the proposed forms in our DFT code, 4 runs (209 atoms): 93 to 120 s each on 16 vCPUs (AMD EPYC 9755, Intel Xeon 6975P-C).", "r²SCAN relaxation in our DFT code, 14 runs (208 to 209 atoms): 12 to 23 s each on one H100.", "relaxations with a learned potential, and not DFT, 4 runs (209 atoms): 7 to 13 s each on one shared H100.", "r²SCAN single point with a search for lower states in our DFT code, 2 runs (209 atoms): 11 s each on one H100.", "HSE06 relaxation in our DFT code (208 atoms): 292 s on 16 vCPUs (AMD EPYC).", "HSE06 single point with a search for lower states in our DFT code (208 atoms): 31 s on one H200.", "HSE06 relaxation in our DFT code, 6 runs (209 to 417 atoms): 15 to 43 s each on one H100.", "HSE06 single point with a search for lower states in our DFT code, 2 runs (209 atoms): 35 to 38 s each on one H100.", "HISS single point with a search for lower states in our DFT code, 3 runs (208 to 209 atoms): 50 to 64 s each on one H100.", "TASK single point with a search for lower states in our DFT code, 2 runs (209 atoms): 11 to 12 s each on one H100.", "TASK single point with a search for lower states in our DFT code (208 atoms): 99 s on 16 vCPUs (AMD EPYC).", "HSE06 relaxation in our DFT code (416 atoms): 37 s on one H200."]}